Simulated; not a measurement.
{"series": "Guests making the same hops into vacancies of amorphous Ru₃₇Ta₃₇N₂₆, in which only the guest changes", "guest": "Na", "host": "amorphous Ru₃₇Ta₃₇N₂₆", "what": "One Na atom on a site of Ru or Ta, hopping into a vacancy of that site's element beside it. A real glass needn't diffuse by vacancies, which can close up, above all when it's warm.", "method": "Plane-wave PAW DFT in our DFT code, in neutral cells at the host's own lattice, with a Gaussian smearing of 0.1 eV and no vibrational terms. r²SCAN relaxed the atoms to about 0.025 eV/Å, and ran climbing-image elastic bands to 0.06, at the one k-point (¼, ¼, ¼) and without the program's default test that a top has only one unstable direction. Its energies are single points with a search for lower electronic states, on a shifted 2×2×2 mesh, with a smooth cutoff centred on 510 eV, and are extrapolated to no smearing. PBEsol and RPBE have the same structures, scaled to the host's volume in that functional, with no relaxation or search of their own, so a very low barrier can come out negative. They start from r²SCAN's state, or for a foreign guest from V to Ni afresh, with a moment on it.", "search": "The learned potential PET-MAD-S 1.6 tried 24 random vacancies, each with up to three of its nearest like atoms. 21 stayed open at both ends of a hop with a barrier, and each took its easiest such hop. r²SCAN ran 12 of them for the host's own atom, and these are among those that it confirmed. So they aren't a fair sample of all its sites, and probably favour that atom over a guest. A guest starts from that atom's band. The potential also relaxed three bowed paths for it, and r²SCAN ran the lowest that went another way, if that was about as low. Other neighbours' hops, and the vacancy's way back round the guest, weren't tried.", "definitions": "The substitution energy is that of exchanging a host atom for the guest, with both elements as reservoirs. It and the binding count from any lower state to which the host relaxed once its atom was put back (host_settled_by_eV). A vacancy's formation energy is against its own element too. The binding is positive where the guest makes the vacancy cheaper to form. The barrier is the path's top over its start. The activation over the host's own atom is the guest's barrier, less that atom's on the same hop and less the binding. An element's reference is its crystal, relaxed in each functional: body-centred cubic Na; hexagonal close-packed Ru; body-centred cubic Ta. A rate is (kT/h) exp(−barrier/kT), with that prefactor assumed, for a guest that is already at the start. It ignores the hop back, and so is no rate of diffusion. Neighbours lie within 0.45 Å of the sum of the two covalent radii. Charges and volumes are Bader's, and are null where the program warned of unstable basins at or beside the guest, and for Be, whose charges proved erratic. Moments are Hirshfeld's, and in a host that is otherwise no magnet a small one on the cell alone may be an artefact. atoms_near lists those within 3.6 Å of the guest, by their x, y and z from it in Å. band is at the one k-point, and gives each image's distance of the guest from its start in Å, and its energy in eV. Of the other bands, an unfinished one was usually stopped as too high, so its top is no saddle, and one to no well ends under 0.05 eV below its top. band's_warnings are the program's own codes. estimated_change_at_a_relaxed_volume_eV comes from the pressures and the bulk modulus, and isn't included in any value.", "lab_check": "This sort of host hasn't been checked. In metallic glasses, changes between guests in the main method's mean activation over the host's own atom missed those in measured activation energies of diffusion by 105% of their size.", "known_errors": "Sites differ, and one guest's barriers in one host scatter by a median 60% of their mean. A missed path leaves a barrier too high. Twice as many bowed paths from another seed moved 48 barriers by a mean of 0.000 eV (0.0% of their mean size). Going from the one k-point to the mesh moved 1309 barriers of voids and vacancies by a mean of 0.05 eV (5% of their mean size), and a 3×3×3 mesh then moved 16 voids' barriers by a mean of 0.02 eV (1% of their mean size). VASP's r²SCAN, on the same structures, differed from 23 barriers by a mean of 0.005 eV (0.5% of their mean size). The test of a top's order left 13 voids' barriers unchanged, 12 of them in metallic glasses. Three more, in trial cells of nitrides, gave no comparison, as the repeat found a lower start. No larger cell was tried.", "the_host": {"cells": "3 periodic cells with no surface, chosen from four or five for a low energy and no strong Bragg peak, though so small a cell can be partly ordered or demixed. Learned potentials quenched them from the melt (NEP89, under 1 GPa, at about 40 and 100 K/ps), with springs to keep hot anions from pairing. The learned PET-MAD-S 1.6 annealed each briefly and kept whichever of 540 or more local disturbances, swaps of unlike atoms among them, lowered it, and r²SCAN relaxed it to about zero stress. Such a glass can still settle further, and a deposited film can be more porous, less pure or crystalline.", "atoms_in_a_cell": {"N": 28, "Ru": 40, "Ta": 40}, "in_r²SCAN_without_spin": {"density_g_cm3": 13.24, "one_cell's_rough_bulk_modulus_GPa": 230, "states_at_the_Fermi_level_per_eV_and_atom": 0.48, "mean_Bader_charges_e": {"N": -1.59, "Ru": -0.57, "Ta": 1.68}}}, "over_the_hops": {"on_Ru_sites": {"substitution_energy_eV": {"count": 2, "mean": {"r²SCAN": 2.08, "PBEsol": 2.28, "RPBE": 2.2}, "r²SCAN's_range": [1.4, 2.77], "r²SCAN's_standard_error": 0.68, "methods'_agreement_beyond_0.05_eV": {"on_each_member's_sign": {"agree": 2, "disagree": 0}, "on_each_pair's_order": {"agree": 1, "disagree": 0}}}, "binding_to_the_vacancy_eV": {"count": 1, "mean": {"r²SCAN": 0.32, "PBEsol": 0.33, "RPBE": 0.33}, "methods'_agreement_beyond_0.05_eV": {"on_each_member's_sign": {"agree": 1, "disagree": 0}}}, "barrier_eV": null, "activation_over_the_host's_own_atom_eV": null}, "on_Ta_sites": {"substitution_energy_eV": {"count": 2, "mean": {"r²SCAN": 2.13, "PBEsol": 2.44, "RPBE": 2.14}, "r²SCAN's_range": [2.1, 2.16], "r²SCAN's_standard_error": 0.03, "methods'_agreement_beyond_0.05_eV": {"on_each_member's_sign": {"agree": 2, "disagree": 0}, "on_each_pair's_order": {"agree": 1, "disagree": 0}}}, "binding_to_the_vacancy_eV": {"count": 1, "mean": {"r²SCAN": -0.33, "PBEsol": -0.15, "RPBE": -0.3}, "methods'_agreement_beyond_0.05_eV": {"on_each_member's_sign": {"agree": 1, "disagree": 0}}}, "barrier_eV": {"count": 2, "mean": {"r²SCAN": 0.44, "PBEsol": 0.47, "RPBE": 0.35}, "r²SCAN's_range": [0.43, 0.46], "r²SCAN's_standard_error": 0.01, "methods'_agreement_beyond_0.05_eV": {"on_each_member's_sign": {"agree": 2, "disagree": 0}, "on_each_pair's_order": {"agree": 0, "disagree": 0, "too_close_to_tell": 1}}}, "activation_over_the_host's_own_atom_eV": {"count": 1, "mean": {"r²SCAN": -0.69, "PBEsol": -0.71, "RPBE": -0.94}, "methods'_agreement_beyond_0.05_eV": {"on_each_member's_sign": {"agree": 1, "disagree": 0}}}}}, "hops": [{"hop": 1, "cell": 1, "between_sites_of": "Ru", "no_barrier": "From both sites the guest relaxed to within 1 Å of one place, so it makes no hop between them.", "no_binding": "The guest's places with and without the vacancy are 1.7 Å apart, so the difference between two sites might count as binding.", "doubts": ["At the start, the guest lies over 1 Å from its place in the hop of the host's own atom."], "substitution_energy_eV": {"r²SCAN": 2.77, "PBEsol": 3.0, "RPBE": 2.9}, "barrier_of_the_host's_own_atom_eV": {"r²SCAN": 0.83, "PBEsol": 0.74, "RPBE": 0.73}, "vacancy's_formation_energy_with_no_guest_eV": {"PBEsol": 1.61, "RPBE": 1.44}, "in_r²SCAN": {"with_no_vacancy": {"distance_from_the_site_Å": 0.2, "neighbours": {"Ru": {"count": 8, "shortest_Å": 2.56, "mean_Å": 2.89}, "Ta": {"count": 5, "shortest_Å": 2.7, "mean_Å": 2.9}}, "charge_e": 0.72, "volume_Å³": 6.4, "moment_μB": 0.0}, "at_the_start": {"neighbours": {"Ru": {"count": 7, "shortest_Å": 2.69, "mean_Å": 3.08}, "Ta": {"count": 6, "shortest_Å": 2.77, "mean_Å": 3.2}}, "charge_e": 0.75, "volume_Å³": 7.7, "moment_μB": 0.0, "atoms_near": "Ru -1.53 -2.16 -0.53; Ru -1.40 -0.69 2.24; Ta 1.44 2.33 -0.44; Ru 2.04 -0.14 -2.12; Ru 0.28 2.51 1.80; Ta -0.22 1.15 -2.98; Ru 0.06 -2.76 1.65; Ta -3.19 -0.12 0.37; Ta 0.38 -1.92 -2.68; Ta 2.32 -0.74 2.27; Ta 2.30 -2.40 -0.23; Ru -2.14 1.75 2.00; Ru 3.42 0.21 0.18"}}}, {"hop": 2, "cell": 1, "between_sites_of": "Ta", "barrier_eV": {"r²SCAN": 0.46, "PBEsol": 0.57, "RPBE": 0.33}, "end_over_start_eV": {"r²SCAN": -0.26, "PBEsol": -0.28, "RPBE": -0.28}, "substitution_energy_eV": {"r²SCAN": 2.16, "PBEsol": 2.51, "RPBE": 2.22}, "binding_to_the_vacancy_eV": {"r²SCAN": -0.33, "PBEsol": -0.15, "RPBE": -0.3}, "activation_over_the_host's_own_atom_eV": {"r²SCAN": -0.69, "PBEsol": -0.71, "RPBE": -0.94}, "barrier_of_the_host's_own_atom_eV": {"r²SCAN": 1.47, "PBEsol": 1.43, "RPBE": 1.57}, "vacancy's_formation_energy_with_no_guest_eV": {"r²SCAN": 2.0, "PBEsol": 2.26, "RPBE": 1.8}, "log10_of_the_hop's_rate_per_s": {"100 °C": {"r²SCAN": 6.7, "PBEsol": 5.2, "RPBE": 8.4, "spread": 3.2}, "400 °C": {"r²SCAN": 9.7, "PBEsol": 8.9, "RPBE": 10.7, "spread": 1.8}}, "in_r²SCAN": {"with_no_vacancy": {"distance_from_the_site_Å": 0.3, "neighbours": {"N": {"count": 3, "shortest_Å": 2.2, "mean_Å": 2.34}, "Ru": {"count": 5, "shortest_Å": 2.68, "mean_Å": 2.99}, "Ta": {"count": 7, "shortest_Å": 2.87, "mean_Å": 3.12}}, "charge_e": 0.79, "volume_Å³": 6.8, "moment_μB": 0.0}, "at_the_start": {"neighbours": {"N": {"count": 3, "shortest_Å": 2.15, "mean_Å": 2.37}, "Ru": {"count": 5, "shortest_Å": 2.64, "mean_Å": 2.93}, "Ta": {"count": 6, "shortest_Å": 2.89, "mean_Å": 3.12}}, "charge_e": 0.79, "volume_Å³": 6.8, "moment_μB": 0.0, "atoms_near": "N -1.27 -1.69 -0.40; N -1.35 1.66 -0.69; Ru 0.13 2.61 0.37; N 1.05 -2.43 0.62; Ru 1.76 -0.57 -2.22; Ta 0.24 -2.51 -1.41; Ru 1.51 -1.10 2.23; N -2.03 -0.35 2.09; Ru 0.00 1.90 -2.26; Ta 2.74 1.09 0.02; Ta -0.92 -2.37 1.58; Ta -2.28 1.80 1.19; Ru 1.58 1.69 2.28; Ta -0.53 0.44 3.20; Ta 2.99 -1.73 0.05"}, "at_the_top": {"neighbours": {"N": {"count": 2, "shortest_Å": 2.17, "mean_Å": 2.18}, "Ru": {"count": 3, "shortest_Å": 2.69, "mean_Å": 2.73}, "Ta": {"count": 7, "shortest_Å": 2.85, "mean_Å": 3.4}}, "charge_e": 0.79, "volume_Å³": 7.6, "moment_μB": 0.0, "atoms_near": "N -1.72 1.26 0.39; N -0.83 -1.92 0.68; Ru 0.81 2.12 -1.44; Ru 0.70 2.36 1.16; Ru 2.35 -0.88 -1.20; Ta 0.78 -2.73 -0.29; Ta -2.35 -2.09 -0.56; Ta -1.91 1.64 2.30; Ta 3.15 0.82 0.99; Ta -1.58 3.02 -0.68; N -2.70 -0.77 -2.08; N 1.59 -2.65 1.72"}, "moving_most_across_the_top": "the guest", "at_the_end": {"neighbours": {"N": {"count": 3, "shortest_Å": 2.34, "mean_Å": 2.38}, "Ru": {"count": 6, "shortest_Å": 2.55, "mean_Å": 3.08}, "Ta": {"count": 6, "shortest_Å": 2.95, "mean_Å": 3.21}}, "charge_e": 0.8, "volume_Å³": 7.1, "moment_μB": 0.0}, "jump_Å": 2.66, "neighbours_left_behind": 9, "other_atoms_that_moved_over_1_Å": [], "band": [[0.0, 0.0], [0.1, 0.19], [0.2, 0.35], [0.4, 0.28], [1.2, 0.42], [2.0, 0.13], [2.5, -0.08], [2.5, -0.03], [2.6, -0.12], [2.6, -0.14], [2.7, -0.19]], "moved_with_spin": false, "rise_in_the_cell's_pressure_from_start_to_top_GPa": 1.05, "estimated_change_at_a_relaxed_volume_eV": {"barrier": 0.04}}}, {"hop": 3, "cell": 2, "between_sites_of": "Ta", "left_the_site": "With no vacancy beside it, the guest slid 1.9 Å off the site.", "no_binding": "The guest's places with and without the vacancy are 1.6 Å apart, so the difference between two sites might count as binding.", "doubts": ["Some of these results are doubtful; see the notes after them."], "barrier_eV": {"r²SCAN": 0.43, "PBEsol": 0.37, "RPBE": 0.37}, "end_over_start_eV": {"r²SCAN": 0.36, "PBEsol": 0.43, "RPBE": 0.32}, "substitution_energy_eV": {"r²SCAN": 2.1, "PBEsol": 2.37, "RPBE": 2.06}, "barrier_of_the_host's_own_atom_eV": {"r²SCAN": 1.54, "PBEsol": 1.68, "RPBE": 1.43}, "vacancy's_formation_energy_with_no_guest_eV": {"r²SCAN": 2.91, "PBEsol": 3.19, "RPBE": 2.65}, "log10_of_the_hop's_rate_per_s": {"100 °C": {"r²SCAN": 7.1, "PBEsol": 7.9, "RPBE": 7.9, "spread": 0.8}, "400 °C": {"r²SCAN": 9.9, "PBEsol": 10.4, "RPBE": 10.4, "spread": 0.5}}, "in_r²SCAN": {"with_no_vacancy": {"distance_from_the_site_Å": 1.9, "neighbours": {"N": {"count": 4, "shortest_Å": 2.2, "mean_Å": 2.55}, "Ta": {"count": 10, "shortest_Å": 3.0, "mean_Å": 3.47}}, "charge_e": 0.85, "volume_Å³": 8.9, "moment_μB": 0.0}, "at_the_start": {"neighbours": {"N": {"count": 3, "shortest_Å": 2.14, "mean_Å": 2.28}, "Ru": {"count": 3, "shortest_Å": 2.84, "mean_Å": 3.02}, "Ta": {"count": 6, "shortest_Å": 3.06, "mean_Å": 3.36}}, "charge_e": 0.82, "volume_Å³": 7.9, "moment_μB": 0.0, "atoms_near": "N -0.75 -1.88 0.71; N 0.35 2.09 0.87; N 2.41 -0.19 0.12; Ru -0.19 0.21 -2.83; Ru -2.46 0.52 -1.72; Ta 2.37 0.80 -1.75; Ta 2.22 1.63 1.44; Ru -1.43 2.80 -0.30; Ta -2.58 -1.87 0.15; N -2.83 -0.60 1.82; Ta -3.22 1.06 0.63"}, "at_the_top": {"neighbours": {"N": {"count": 3, "shortest_Å": 2.13, "mean_Å": 2.42}, "Ru": {"count": 4, "shortest_Å": 2.65, "mean_Å": 3.12}, "Ta": {"count": 5, "shortest_Å": 2.94, "mean_Å": 3.21}}, "charge_e": 0.82, "volume_Å³": 7.9, "moment_μB": 0.0, "atoms_near": "N -1.15 -0.93 1.53; N 2.09 0.76 0.73; Ru -0.56 1.32 -2.22; N 1.22 -2.49 0.39; Ta 2.02 1.83 -1.12; Ta -0.48 -2.67 1.42; Ta 2.79 -1.09 1.01; Ta -2.94 -0.89 0.85; Ru 1.69 -0.06 -2.76; Ru -2.54 -0.84 -1.86; Ru -2.80 1.50 -1.07; N -0.06 3.03 1.48"}, "moving_most_across_the_top": "the guest", "at_the_end": {"neighbours": {"N": {"count": 3, "shortest_Å": 2.24, "mean_Å": 2.46}, "Ru": {"count": 6, "shortest_Å": 2.7, "mean_Å": 3.02}, "Ta": {"count": 4, "shortest_Å": 2.86, "mean_Å": 3.1}}, "charge_e": 0.8, "volume_Å³": 7.4, "moment_μB": 0.0}, "jump_Å": 2.15, "neighbours_left_behind": 5, "other_atoms_that_moved_over_1_Å": [], "band": [[0.0, 0.0], [0.4, 0.13], [0.7, 0.29], [1.2, 0.42], [1.6, 0.39], [1.9, 0.38], [2.0, 0.42], [2.0, 0.42], [2.1, 0.41]], "band's_warnings": ["neb_end_point"], "moved_with_spin": false, "rise_in_the_cell's_pressure_from_start_to_top_GPa": 0.19, "estimated_change_at_a_relaxed_volume_eV": {"barrier": 0.0}}, "notes_on_the_results": {"doubts": ["The end lies under 0.05 eV below the top, on the band or in the single points, so the guest may fall straight back."]}}, {"hop": 4, "cell": 3, "between_sites_of": "Ru", "no_barrier": "From both sites the guest relaxed to within 1 Å of one place, so it makes no hop between them.", "substitution_energy_eV": {"r²SCAN": 1.4, "RPBE": 1.49}, "binding_to_the_vacancy_eV": {"r²SCAN": 0.32, "PBEsol": 0.33, "RPBE": 0.33}, "barrier_of_the_host's_own_atom_eV": {"r²SCAN": 2.09, "PBEsol": 2.05, "RPBE": 1.98}, "vacancy's_formation_energy_with_no_guest_eV": {"r²SCAN": 0.49, "PBEsol": 0.74, "RPBE": 0.46}, "in_r²SCAN": {"with_no_vacancy": {"distance_from_the_site_Å": 0.5, "neighbours": {"N": {"count": 2, "shortest_Å": 2.32, "mean_Å": 2.41}, "Ru": {"count": 5, "shortest_Å": 2.86, "mean_Å": 3.08}, "Ta": {"count": 9, "shortest_Å": 2.88, "mean_Å": 3.2}}, "charge_e": 0.77, "volume_Å³": 7.2, "moment_μB": 0.0}, "at_the_start": {"neighbours": {"N": {"count": 2, "shortest_Å": 2.29, "mean_Å": 2.36}, "Ru": {"count": 3, "shortest_Å": 3.08, "mean_Å": 3.15}, "Ta": {"count": 9, "shortest_Å": 2.82, "mean_Å": 3.17}}, "charge_e": 0.79, "volume_Å³": 7.6, "moment_μB": 0.0, "atoms_near": "N -0.24 -2.17 -0.69; N 0.19 1.32 -2.03; Ta 0.46 2.76 -0.39; N 1.82 -1.32 1.72; Ta 0.00 -0.89 2.77; Ta 1.12 -1.79 -2.14; Ru -1.73 -1.48 -2.08; Ru -0.17 1.71 2.57; Ta -1.89 1.68 -1.91; Ta 0.78 -2.97 0.93; Ta -2.58 0.30 1.89; Ta 2.24 0.94 -2.19; Ru -1.96 2.52 0.72; N 2.92 -0.92 -1.41; N -0.96 -2.63 2.01; Ta -2.11 -2.72 0.21; Ta 2.51 0.62 2.40"}}}], "run_times": ["r²SCAN relaxations and elastic bands in our DFT code, for a hop into a vacancy, 4 runs (107 atoms): 36 to 71 s each on one H200.", "searches for lower electronic states, and single points in r²SCAN, PBEsol and RPBE, in our DFT code, 6 runs (107 to 108 atoms): 45 to 153 s each on one H200.", "a search for paths on the learned potential PET-MAD-S 1.6, 4 runs (107 atoms): 45 to 612 s each on 4 vCPUs (AMD EPYC).", "r²SCAN relaxations and elastic bands in our DFT code, for a hop into a vacancy, 4 runs (107 atoms): 24 to 91 s each on one H100.", "searches for lower electronic states, and single points in r²SCAN, PBEsol and RPBE, in our DFT code, 9 runs (107 to 108 atoms): 48 to 161 s each on one H100.", "r²SCAN relaxations in our DFT code, of a guest on the host's site, 4 runs (108 atoms): 400 to 1,316 s each on 8 vCPUs (Intel Xeon).", "r²SCAN relaxation of an element's crystal in our DFT code, 3 runs (1 to 2 atoms): 8 to 12 s each on 8 vCPUs (AMD EPYC).", "PBEsol relaxation of an element's crystal in our DFT code, 3 runs (1 to 2 atoms): 6 to 9 s each on 8 vCPUs (AMD EPYC).", "RPBE relaxation of an element's crystal in our DFT code, 3 runs (1 to 2 atoms): 7 to 9 s each on 8 vCPUs (AMD EPYC)."]}